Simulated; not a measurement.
{"formula": "Fe4Ni2GeSi", "space_group": "P-4m2", "property": "relaxed structure and formation energy", "method": {"name": "r²SCAN", "program": "dft", "known_error": "On magnetic metals in our tests, it missed measured formation enthalpies by 0.08 eV per atom and volumes by 2% on average. Its competing phases and elements may have used any of our builds. Put on one zero, their energies agreed within 0.13 meV per atom in nine of ten, but about one magnetic run in fifty ended in another state."}, "notes": ["A learned potential took the relaxation's first steps, and DFT finished it. No distortion of lower symmetry was looked for, except any that an order of spins or orbitals brings, so the crystal may be unstable against one.", "The hull is built from a list of measured and predicted phases of these elements, in the same method. Most of those were relaxed by a learned potential and then loosely by DFT, which in a few left the potential's cell as it was.", "In our tests the cohesive energies of 22 transition metals missed by 0.4 eV per atom on average, and a compound carries its elements' errors in proportion.", "The states at the Fermi level are averaged over about 0.1 eV.", "A label such as Fe1 counts that element's sites, in the structure's order.", "Our list of phases has no other structure of this formula, so none was compared.", "r²SCAN puts the magnetic metals Cr, Fe and Co too low in energy beside many of their compounds, so one that has been made can seem unstable, most of all where that element is among its competing phases. In our tests, the formation energies of CoSb, Co₂P, Zr₂Co, HfCo₂, FeGe, FeSi and Cr₃Si lay about 0.1 to 0.2 eV per atom above measured ones, but those of Pt's alloys with Cr or Fe (CrPt₃, FePt, FePt₃ and Fe₃Pt) lay about as far below.", "r²SCAN can give a metal moments that are too large, or that the real one lacks, and can choose the wrong order."], "values": {"formation_energy_eV_per_atom": -0.211, "energy_above_hull_meV_per_atom": 29, "cohesive_energy_eV_per_atom": 4.78, "band_gap_eV": 0.0, "states_at_fermi_level_per_eV_per_atom": 0.43, "unenhanced_sommerfeld_coefficient_mJ_per_K2_per_mol_of_atoms": 1.02, "density_g_per_cm3": 8.01, "volume_Å3_per_atom": 11.43, "magnetic_order": "ferromagnetic", "kind_of_order_is_decided_in_this_method": true, "net_moment_μB_per_formula_unit": 10.93, "dimensions_of_bonding": 3, "is_polar": false, "nearest_neighbours_Å": {"Fe–Fe": 2.44, "Fe–Ni": 2.44, "Ni–Si": 2.44, "Fe–Ge": 2.47}, "neighbours": {"Fe1": "4 Fe at 2.47 Å, 4 Ni at 2.48 Å, 4 Ge at 2.83 Å and 2 Si at 2.85 Å", "Fe2": "4 Ni at 2.44 Å, 4 Fe at 2.44 Å, 4 Si at 2.83 Å and 2 Ge at 2.85 Å", "Fe3": "4 Fe (2 at 2.44 and 2 at 2.47 Å), 2 Si at 2.44 Å, 2 Ge at 2.47 Å and 6 Ni (1 at 2.78, 4 at 2.83 and 1 at 2.91 Å)", "Ni": "10 Fe (4 at 2.44 to 2.48 and 6 at 2.78 to 2.91 Å), 2 Si at 2.44 Å and 2 Ge at 2.48 Å", "Ge": "10 Fe (4 at 2.47, 4 at 2.83 and 2 at 2.85 Å) and 4 Ni at 2.48 Å", "Si": "4 Ni at 2.44 Å and 10 Fe (4 at 2.44, 4 at 2.83 and 2 at 2.85 Å)"}, "shortest_distances_of_other_pairs_Å": {"Ni–Ni": 3.96}, "lowest_mixture_of_other_formulas": [{"formula": "Fe3Ge", "space_group": "Pm-3m", "share_of_atoms": 0.417, "formation_energy_eV_per_atom": -0.075, "structure_is_from": "the Materials Project"}, {"formula": "Ni2Si", "space_group": "Pnma", "share_of_atoms": 0.375, "formation_energy_eV_per_atom": -0.529, "structure_is_from": "the Materials Project"}, {"formula": "Fe9Ge", "space_group": "C2/m", "share_of_atoms": 0.208, "formation_energy_eV_per_atom": -0.05, "structure_is_by_analogy": true}], "energy_above_that_mixture_meV_per_atom": 29}, "structure": {"cell": {"a": 4.008, "c": 5.694}, "sites": [["Fe", "1a", 0, 0, 0], ["Fe", "1c", 0.5, 0.5, 0.5], ["Fe", "2g", 0, 0.5, 0.2548], ["Ni", "2g", 0, 0.5, 0.7432], ["Ge", "1b", 0.5, 0.5, 0], ["Si", "1d", 0, 0, 0.5]], "relaxed_in": "r²SCAN", "before_relaxation": {"source": "a calculated one from the Open Quantum Materials Database", "space_group": "P-4m2", "cell": {"a": 4.027, "c": 5.704}, "sites": [["Fe", "1a", 0, 0, 0], ["Fe", "1c", 0.5, 0.5, 0.5], ["Fe", "2g", 0, 0.5, 0.2555], ["Ni", "2g", 0, 0.5, 0.7444], ["Ge", "1b", 0.5, 0.5, 0], ["Si", "1d", 0, 0, 0.5]]}}, "notes_on_the_results": {"notes": ["The formation energy is relative to ferromagnetic bcc Fe, ferromagnetic fcc Ni, diamond Ge and diamond Si."]}, "run_times": {"relaxation_and_ground_state": ["The learned potential PET-OMat, first guess at the structure, which DFT may not use (8 atoms): 12 s on 4 vCPUs (AMD EPYC).", "r²SCAN single point, 15 runs (8 atoms): from 10 s (490 k-points, light settings) to 40 s (864 k-points, spin-polarised) on 4 vCPUs (AMD EPYC), summing to 5.4 min.", "r²SCAN single point, 9 runs (16 atoms, spin-polarised): from 15 s (256 k-points, light settings) to 43 s (245 k-points, light settings) on 16 vCPUs (AMD EPYC), summing to 3.8 min.", "r²SCAN relaxation, 3 runs (spin-polarised, 5 steps): from 13 s (8 atoms, 392 k-points) to 52 s (16 atoms, 200 k-points) on 16 vCPUs (AMD EPYC), summing to 90 s.", "r²SCAN single point with band energies (8 atoms, 864 k-points, bands at 205 k-points, spin-polarised): 22 s on 16 vCPUs (AMD EPYC).", "r²SCAN single point with band energies, 2 runs (8 atoms, 864 k-points, spin-polarised): 33 s (bands at 7 k-points) and 43 s (bands at 24 k-points) on 4 vCPUs (AMD EPYC).", "Together these used 2.0 vCPU-hours."]}}